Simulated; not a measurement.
{"formula": "CoInSn4", "space_group": "C2/c", "property": "magnetic ground state among collinear orders", "method": {"name": "r²SCAN", "program": "dft", "known_error": "On metals of V to Ni other than oxides and halides in our tests, it told rightly whether a magnet has a net moment or is an antiferromagnet in 82 of 96, made strong magnets' net moments 14% too large on average, and gave moments to 13 of 22 that have no magnetic order. Its competing phases and elements may have used any of our builds. Put on one zero, their energies agreed within 0.13 meV per atom in nine of ten, but about one magnetic run in fifty ended in another state."}, "notes": ["The moments are spins alone, and a site's is that within a sphere whose radius is about 0.4 of its atom's shortest bond.", "The values with spin–orbit coupling rest on a further run, with no atom moved and the spins started along c. All the others leave it out.", "Moments that are too large can reverse the polarisation's sign, as they do in iron.", "r²SCAN puts the magnetic metals Cr, Fe and Co too low in energy beside many of their compounds, so one that has been made can seem unstable, most of all where that element is among its competing phases. r²SCAN puts grey tin, the reference for Sn, about 0.1 eV per atom too far below white tin, the metal (against the real difference in Mehl et al., arXiv:2010.07168). So a metal's formation energy can be about 0.1 eV too high for each Sn atom, as our fit to measured intermetallics also finds, with a wide scatter. That changes its energy above the hull only where elemental Sn is a competing phase.", "In our tests r²SCAN made most magnetic metals' net moments too large, a few by over half. A weak moment can be several times too large, and even a large one may not be real."], "caution": "Some of these results are doubtful; see the notes after them.", "values": {"magnetic_order": "ferromagnetic", "kind_of_order_is_decided_in_this_method": false, "net_moment_μB_per_formula_unit": 0.78, "magnetisation_T": 0.064, "site_moments_μB": {"Co": 0.92}, "spin_polarisation_at_fermi_level_percent": -10, "with_spin_orbit": {"sizes_of_spin_moments_μB": {"Co": 0.9}, "net_spin_moment_μB_per_formula_unit": 0.78}, "without_it_on_the_same_k_points": {"sizes_of_spin_moments_μB": {"Co": 0.91}, "net_spin_moment_μB_per_formula_unit": 0.78}, "list_of_orders": [{"order": "parallel spins", "energy_meV_per_magnetic_atom": 0}, {"order": "spins opposed in none of the Co–Co pairs at 2.89 Å and 1/4 at 7.05 Å", "energy_meV_per_magnetic_atom": 5.3}, {"order": "spins opposed in none of the Co–Co pairs at 2.89 Å and half at 7.05 Å", "energy_meV_per_magnetic_atom": 11.1}, {"order": "spins opposed in none of the Co–Co pairs at 2.89 Å and all at 7.05 Å", "energy_meV_per_magnetic_atom": 21}, {"order": "spins opposed in all of the Co–Co pairs at 2.89 Å and all at 7.05 Å", "energy_meV_per_magnetic_atom": 88}]}, "structure": {"cell": {"a": 9.54, "b": 10.334, "c": 5.79, "beta": 92.28}, "sites": [["Co", "4e", 0, 0.0063, 0.25], ["In", "4e", 0, 0.5499, 0.25], ["Sn", "8f", 0.0973, 0.199, 0.0017], ["Sn", "8f", 0.2181, 0.0957, 0.5209]], "relaxed_in": "r²SCAN", "starting_structure": "a calculated one from the Alexandria database"}, "ground_state": {"method": "r²SCAN", "program": "dft", "energy_above_hull_meV_per_atom": 119}, "notes_on_the_results": {"notes": ["By their coarse meshes of k-points, the list's energies can be several meV off.", "The polarisation is averaged over about 0.1 eV, and is negative since it favours the minority spin.", "The magnetic order is undecided, since the lowest states are too close to rank with confidence. One of them has opposed spins and no net moment, and the values are for another.", "This is the lowest state found from 12 collinear starts. The list's distances and energies, per Co, are from rougher runs with fewer k-points, on the structure relaxed from parallel spins. With the two compared states relaxed and with the full k-points, the best other state of short period (spins opposed in none of the pairs at 2.89 Å and half at 7.05 Å) lies 7.7 meV per Co higher. An order that turns over less often, as with two layers up and two down, or unevenly, as with one spin in four, lies closer to parallel spins, at +3.9 meV per Co with the full k-points, but isn't counted as the best other state. The list leaves out further states, from +45 up."]}}